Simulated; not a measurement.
{"formula": "ZnGeN2", "space_group": "Pna2_1", "property": "point defect", "of": {"defect": "C on N's site", "site": ["N", "4a", 0.0979, 0.1403, 0.393]}, "method": {"name": "HSE06 supercell at one k-point, with the atoms held where r²SCAN left them after a search in PBEsol, and corrected for its size", "program": "VASP 6.6.1, with our DFT code for the band gap and the permittivities, and pydefect 0.10.1 for the correction", "known_error": "Only two deep acceptors' levels were checked, which were 0.06 and 0.13 eV deeper than measured."}, "notes": ["VASP then ran HSE06 on six of the defect's structures and on the perfect cell, with the atoms held. Those are the states that were stable in r²SCAN or might become so, and the hybrid hasn't tested any other charge. The valence-band top is the perfect cell's highest level, moved by r²SCAN's step from its k-point to the true top, and the gap of 3.3 eV is HSE06's by our DFT code.", "Only the nearest neighbours are listed, so longer bonds may be left out.", "The remaining notes are on the crystal's structure and ground state.", "The gap in r²SCAN is typically 20 to 30% too narrow, by our tests."], "caution": "Some of these results are doubtful; see the notes after them.", "structure": {"cell": {"a": 5.447, "b": 6.425, "c": 5.187}, "sites": [["Zn", "4a", 0.0837, 0.1245, 0], ["Ge", "4a", 0.0766, 0.6254, 0.0009], ["N", "4a", 0.0661, 0.61, 0.3596], ["N", "4a", 0.0979, 0.1403, 0.393]], "relaxed_in": "r²SCAN", "starting_structure": "a measured one from the Crystallography Open Database"}, "values": {"host_band_gap_eV": 3.25, "stable_charges": null, "transition_levels": [{"charges": "+3/0", "above_valence_band_eV": null, "below_conduction_band_eV": null}, {"charges": "0/-1", "above_valence_band_eV": 1.27, "below_conduction_band_eV": 1.98}]}, "ground_state": {"method": "r²SCAN", "program": "our DFT code", "energy_above_hull_meV_per_atom": 0, "magnetic_order": "none"}, "notes_on_the_results": {"notes": ["Charges from +3 to −1 were calculated, in a supercell of 64 atoms whose images lie 9.9 Å apart. There, at one k-point, VASP relaxed 16 defect structures with PBEsol, and then, with r²SCAN, the best at each charge that the defect held. A relaxation stops, often at its first step in the second functional, once it is predicted to gain under 4 meV more in the first or 8 meV in the second, and that gain is counted. One that runs out of steps may have up to 50 meV left. The size correction (after Kumagai and Oba) uses a static permittivity of 9.6 to 10.5 by axis. Of two sites it is on the one that is lowest at a charge of −1, by 0.04 eV in PBEsol. Its other charges were started only there, and on another site its levels may differ.", "The study in r²SCAN has these doubts. The closed shell at a charge of +1 came out unstable beside a stable open one, from whose structure it wasn't started. So a lower form or spin of it may have been missed, and its energy and levels aren't settled. The hybrid ran only on its structures, so a level beside a charge of +1 isn't settled here either.", "As the Fermi level rises through the gap, the defect's charge seems to go from +3 to 0, then −1. (+3/0) isn't settled, and came out 0.13 eV above the valence-band top and 3.12 eV below the conduction-band bottom. It takes more than one electron at once (negative U), and there the charge +2 lies 0.30 eV higher and +1 lies 0.30 eV higher. (0/−1) lies 1.27 eV above the valence-band top and 1.98 eV below the conduction-band bottom.", "Counting from the valence-band top, the study from r²SCAN's energies, in the same gap, has (+3/0) at 0.10 eV; (0/−1) at 1.42 eV. Not all of that study's levels are settled.", "At a charge of −1, it has 2 Ge at 1.87 Å and 2 Zn at 1.98 Å, where N had 2 Ge at 1.86 Å and 2 Zn at 2.04 Å. At a charge of 0, with one unpaired electron and 48% of the atoms' spin on one C, it has 2 Ge at 1.91 Å and 2 Zn at 2.03 to 2.08 Å, where N had 2 Ge at 1.86 Å and 2 Zn at 2.04 Å. At a charge of +3, it has 1 N at 1.21 Å, where N had 2 Ge at 1.86 Å and 2 Zn at 2.04 Å, and lies 1.6 Å off the site, and one Ge atom has moved 0.8 Å off its site.", "At a charge of +3, HSE06 leaves a force of 1.1 eV/Å, net of any in the perfect cell, on an atom, so that state might gain up to some tenths of an eV by relaxing.", "So near the valence-band top, and at so high a charge, (+3/0) may not lie in the gap at all, given the error of the correction for the cell's size.", "HSE06 often makes so wide a gap too narrow, by a few tenths of an eV or, in the widest, by over 2 eV, so levels may lie further from one edge or both than is given, and one just inside the true gap may be missed."]}, "run_times": {"this_property": ["Our DFT code, r²SCAN single point (16 atoms, 54 k-points): 8 s on 4 vCPUs (AMD EPYC).", "Our DFT code, HSE06 single point (16 atoms, 54 k-points): 57 s on 16 vCPUs (Intel Xeon).", "Our DFT code, r²SCAN single point with band energies (16 atoms, 108 k-points, bands at 4 k-points): 30 s on 4 vCPUs (Intel Xeon).", "Our DFT code, r²SCAN DFPT Γ-point phonons, permittivity and Born charges with their ground state (16 atoms, 96 k-points, 800-point k-mesh for the field's response in a reduced basis): 14 min on 16 vCPUs (AMD EPYC).", "pydefect, finite-size charge corrections, 27 runs: 2 to 3 s each on 4 vCPUs, summing to 64 s.", "Its runs, timed or not, include those on the perfect crystal, and the semilocal search for the defect's structures."]}}